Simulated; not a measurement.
{"series": "dissociative adsorption, as the reaction changes (crystal: Si₀.₅Ge₀.₅; face: (001)-2×1; cover of the other sites: H; strain: that of growth on Si; at the two atoms of one dimer (bare Ge and bare Ge))", "what_changes": "the reaction", "about": "These values are gathered from the members' own records, and the series may have further members that aren't given here. A pair of members is compared in the methods that have both. The methods disagree on it if two put it in opposite orders, each by more than any stated margin, and it's otherwise too close to tell if one is within that margin. Signs are counted likewise. A percentage is null where the mean size is within the margin. Agreement between methods doesn't show that they're right.", "quantities": [{"quantity": "the barrier from the lowest earlier minimum on the surface to the saddle, in eV", "methods_and_checks": [{"for": ["B₂H₆(g) → BH₃* + BH₃(g)"], "about": "Plane-wave PAW DFT on slabs in the DFT code, with no zero-point terms. A learned potential proposed the structures, r²SCAN+rVV10 converged them, and any other method is a single point on those. This sort of step missed our check against measurements. Against 3 measured activation energies of hydrides' and HCl's sticking on Si(001) and Ge(001), with zero-point terms added and the lowest of our mechanisms for each, r²SCAN+rVV10 was off by 0.33 eV on average (98% of their mean size), and too low in each. On the same structures the error was 0.26 eV (77%) in HSE06-D3(BJ), 0.21 eV (62%) in rev-vdW-DF2, 0.19 eV (57%) in RPBE. An apparent activation energy of sticking is only a rough measure of the saddle's energy from the gas. RPBE has no dispersion term, so can put a state that dispersion binds, as it does a large adsorbed molecule, far too high. The methods' agreement is therefore also counted without it."}, {"for": ["Ge₂H₆(g) → GeH₃* + GeH₃*", "SiHCl₃(g) → SiHCl₂* + Cl*", "SiH₂Cl₂(g) → SiH₂Cl* + Cl*", "Si₂H₆(g) → SiH₃* + SiH₃*"], "about": "Plane-wave PAW DFT on slabs in the DFT code, with no zero-point terms. A learned potential proposed the structures, r²SCAN+rVV10 converged them, and any other method is a single point on those. This sort of step missed our check against measurements. Against 3 measured activation energies of hydrides' and HCl's sticking on Si(001) and Ge(001), with zero-point terms added and the lowest of our mechanisms for each, r²SCAN+rVV10 was off by 0.33 eV on average (98% of their mean size), and too low in each. On the same structures the error was 0.26 eV (77%) in HSE06-D3(BJ), 0.21 eV (62%) in rev-vdW-DF2, 0.19 eV (57%) in RPBE. An apparent activation energy of sticking is only a rough measure of the saddle's energy from the gas. RPBE has no dispersion term, so can put a state that dispersion binds, as it does a large adsorbed molecule, far too high. The methods' agreement is therefore also counted without it. A value “on a cluster” is a hybrid's on the slab, corrected to the named method on a cluster that is cut from it, and so isn't independent of that hybrid's."}], "members": [{"member": "B₂H₆(g) → BH₃* + BH₃(g)", "note": "Only a part of the step has a saddle."}, {"member": "Ge₂H₆(g) → GeH₃* + GeH₃*", "note": "Its own record lists a doubt.", "r²SCAN+rVV10": 0.94, "HSE06-D3(BJ)": 1.01, "rev-vdW-DF2": 0.96, "RPBE": 0.83, "ωB97M-V on a cluster": 1.18}, {"member": "SiHCl₃(g) → SiHCl₂* + Cl*", "r²SCAN+rVV10": 0.45, "HSE06-D3(BJ)": 0.49, "rev-vdW-DF2": 0.53, "RPBE": 0.48, "ωB97M-V on a cluster": 0.59}, {"member": "SiH₂Cl₂(g) → SiH₂Cl* + Cl*", "r²SCAN+rVV10": 0.39, "HSE06-D3(BJ)": 0.44, "rev-vdW-DF2": 0.53, "RPBE": 0.43, "ωB97M-V on a cluster": 0.57}, {"member": "Si₂H₆(g) → SiH₃* + SiH₃*", "r²SCAN+rVV10": 0.43, "HSE06-D3(BJ)": 0.38, "rev-vdW-DF2": 0.48, "RPBE": 0.61, "ωB97M-V on a cluster": 0.44}], "agreement": {"margin": 0.03, "all methods but RPBE and ωB97M-V on a cluster": {"on_each_member's_sign": {"agree": 4, "disagree": 0}, "on_each_pair's_order": {"agree": 3, "disagree": 1, "too_close_to_tell": 2}}, "all methods": {"on_each_member's_sign": {"agree": 4, "disagree": 0}, "on_each_pair's_order": {"agree": 3, "disagree": 2, "too_close_to_tell": 1}}, "HSE06-D3(BJ) against r²SCAN+rVV10": {"on_each_member's_sign": {"agree": 4, "disagree": 0}, "on_each_pair's_order": {"agree": 4, "disagree": 1, "too_close_to_tell": 1}, "mean_difference": 0.0275, "mean_absolute_difference_as_percent_of_the_mean_size": 9.5, "mean_absolute_difference_in_changes_between_members_as_percent_of_their_mean_size": 22.2}, "rev-vdW-DF2 against r²SCAN+rVV10": {"on_each_member's_sign": {"agree": 4, "disagree": 0}, "on_each_pair's_order": {"agree": 3, "disagree": 1, "too_close_to_tell": 2}, "mean_difference": 0.0725, "mean_absolute_difference_as_percent_of_the_mean_size": 13.1, "mean_absolute_difference_in_changes_between_members_as_percent_of_their_mean_size": 23.4}, "RPBE against r²SCAN+rVV10": {"on_each_member's_sign": {"agree": 4, "disagree": 0}, "on_each_pair's_order": {"agree": 5, "disagree": 0, "too_close_to_tell": 1}, "mean_difference": 0.035, "mean_absolute_difference_as_percent_of_the_mean_size": 16.3, "mean_absolute_difference_in_changes_between_members_as_percent_of_their_mean_size": 52.7}, "ωB97M-V on a cluster against r²SCAN+rVV10": {"on_each_member's_sign": {"agree": 4, "disagree": 0}, "on_each_pair's_order": {"agree": 3, "disagree": 1, "too_close_to_tell": 2}, "mean_difference": 0.142, "mean_absolute_difference_as_percent_of_the_mean_size": 25.8, "mean_absolute_difference_in_changes_between_members_as_percent_of_their_mean_size": 43.7}}}, {"quantity": "the largest rise on the whole way from the reactants to the products, any desorption included, in eV", "methods_and_checks": [{"for": ["B₂H₆(g) → BH₃* + BH₃(g)"], "about": "Plane-wave PAW DFT on slabs in the DFT code, with no zero-point terms. A learned potential proposed the structures, r²SCAN+rVV10 converged them, and any other method is a single point on those. This sort of step missed our check against measurements. Against 3 measured activation energies of hydrides' and HCl's sticking on Si(001) and Ge(001), with zero-point terms added and the lowest of our mechanisms for each, r²SCAN+rVV10 was off by 0.33 eV on average (98% of their mean size), and too low in each. On the same structures the error was 0.26 eV (77%) in HSE06-D3(BJ), 0.21 eV (62%) in rev-vdW-DF2, 0.19 eV (57%) in RPBE. An apparent activation energy of sticking is only a rough measure of the saddle's energy from the gas. RPBE has no dispersion term, so can put a state that dispersion binds, as it does a large adsorbed molecule, far too high. The methods' agreement is therefore also counted without it."}, {"for": ["Ge₂H₆(g) → GeH₃* + GeH₃*", "SiHCl₃(g) → SiHCl₂* + Cl*", "SiH₂Cl₂(g) → SiH₂Cl* + Cl*", "Si₂H₆(g) → SiH₃* + SiH₃*"], "about": "Plane-wave PAW DFT on slabs in the DFT code, with no zero-point terms. A learned potential proposed the structures, r²SCAN+rVV10 converged them, and any other method is a single point on those. This sort of step missed our check against measurements. Against 3 measured activation energies of hydrides' and HCl's sticking on Si(001) and Ge(001), with zero-point terms added and the lowest of our mechanisms for each, r²SCAN+rVV10 was off by 0.33 eV on average (98% of their mean size), and too low in each. On the same structures the error was 0.26 eV (77%) in HSE06-D3(BJ), 0.21 eV (62%) in rev-vdW-DF2, 0.19 eV (57%) in RPBE. An apparent activation energy of sticking is only a rough measure of the saddle's energy from the gas. RPBE has no dispersion term, so can put a state that dispersion binds, as it does a large adsorbed molecule, far too high. The methods' agreement is therefore also counted without it. A value “on a cluster” is a hybrid's on the slab, corrected to the named method on a cluster that is cut from it, and so isn't independent of that hybrid's."}], "members": [{"member": "B₂H₆(g) → BH₃* + BH₃(g)", "note": "Its own record says why its value may be off, so it's left out here."}, {"member": "Ge₂H₆(g) → GeH₃* + GeH₃*", "note": "Its own record lists a doubt.", "r²SCAN+rVV10": 0.94, "HSE06-D3(BJ)": 1.01, "rev-vdW-DF2": 0.96, "RPBE": 1.12, "ωB97M-V on a cluster": 1.18}, {"member": "SiHCl₃(g) → SiHCl₂* + Cl*", "r²SCAN+rVV10": 0.45, "HSE06-D3(BJ)": 0.49, "rev-vdW-DF2": 0.53, "RPBE": 0.75, "ωB97M-V on a cluster": 0.59}, {"member": "SiH₂Cl₂(g) → SiH₂Cl* + Cl*", "r²SCAN+rVV10": 0.39, "HSE06-D3(BJ)": 0.44, "rev-vdW-DF2": 0.53, "RPBE": 0.65, "ωB97M-V on a cluster": 0.57}, {"member": "Si₂H₆(g) → SiH₃* + SiH₃*", "r²SCAN+rVV10": 0.43, "HSE06-D3(BJ)": 0.38, "rev-vdW-DF2": 0.48, "RPBE": 0.95, "ωB97M-V on a cluster": 0.44}], "agreement": {"margin": 0.03, "all methods but RPBE and ωB97M-V on a cluster": {"on_each_member's_sign": {"agree": 4, "disagree": 0}, "on_each_pair's_order": {"agree": 3, "disagree": 1, "too_close_to_tell": 2}}, "all methods": {"on_each_member's_sign": {"agree": 4, "disagree": 0}, "on_each_pair's_order": {"agree": 3, "disagree": 2, "too_close_to_tell": 1}}, "HSE06-D3(BJ) against r²SCAN+rVV10": {"on_each_member's_sign": {"agree": 4, "disagree": 0}, "on_each_pair's_order": {"agree": 4, "disagree": 1, "too_close_to_tell": 1}, "mean_difference": 0.0275, "mean_absolute_difference_as_percent_of_the_mean_size": 9.5, "mean_absolute_difference_in_changes_between_members_as_percent_of_their_mean_size": 22.2}, "rev-vdW-DF2 against r²SCAN+rVV10": {"on_each_member's_sign": {"agree": 4, "disagree": 0}, "on_each_pair's_order": {"agree": 3, "disagree": 1, "too_close_to_tell": 2}, "mean_difference": 0.0725, "mean_absolute_difference_as_percent_of_the_mean_size": 13.1, "mean_absolute_difference_in_changes_between_members_as_percent_of_their_mean_size": 23.4}, "RPBE against r²SCAN+rVV10": {"on_each_member's_sign": {"agree": 4, "disagree": 0}, "on_each_pair's_order": {"agree": 5, "disagree": 0, "too_close_to_tell": 1}, "mean_difference": 0.315, "mean_absolute_difference_as_percent_of_the_mean_size": 57.0, "mean_absolute_difference_in_changes_between_members_as_percent_of_their_mean_size": 63.5}, "ωB97M-V on a cluster against r²SCAN+rVV10": {"on_each_member's_sign": {"agree": 4, "disagree": 0}, "on_each_pair's_order": {"agree": 3, "disagree": 1, "too_close_to_tell": 2}, "mean_difference": 0.142, "mean_absolute_difference_as_percent_of_the_mean_size": 25.8, "mean_absolute_difference_in_changes_between_members_as_percent_of_their_mean_size": 43.7}}}, {"quantity": "the saddle's energy from the gas, in eV", "methods_and_checks": [{"for": ["B₂H₆(g) → BH₃* + BH₃(g)"], "about": "Plane-wave PAW DFT on slabs in the DFT code, with no zero-point terms. A learned potential proposed the structures, r²SCAN+rVV10 converged them, and any other method is a single point on those. This sort of step missed our check against measurements. Against 3 measured activation energies of hydrides' and HCl's sticking on Si(001) and Ge(001), with zero-point terms added and the lowest of our mechanisms for each, r²SCAN+rVV10 was off by 0.33 eV on average (98% of their mean size), and too low in each. On the same structures the error was 0.26 eV (77%) in HSE06-D3(BJ), 0.21 eV (62%) in rev-vdW-DF2, 0.19 eV (57%) in RPBE. An apparent activation energy of sticking is only a rough measure of the saddle's energy from the gas. RPBE has no dispersion term, so can put a state that dispersion binds, as it does a large adsorbed molecule, far too high. The methods' agreement is therefore also counted without it."}, {"for": ["Ge₂H₆(g) → GeH₃* + GeH₃*", "SiHCl₃(g) → SiHCl₂* + Cl*", "SiH₂Cl₂(g) → SiH₂Cl* + Cl*", "Si₂H₆(g) → SiH₃* + SiH₃*"], "about": "Plane-wave PAW DFT on slabs in the DFT code, with no zero-point terms. A learned potential proposed the structures, r²SCAN+rVV10 converged them, and any other method is a single point on those. This sort of step missed our check against measurements. Against 3 measured activation energies of hydrides' and HCl's sticking on Si(001) and Ge(001), with zero-point terms added and the lowest of our mechanisms for each, r²SCAN+rVV10 was off by 0.33 eV on average (98% of their mean size), and too low in each. On the same structures the error was 0.26 eV (77%) in HSE06-D3(BJ), 0.21 eV (62%) in rev-vdW-DF2, 0.19 eV (57%) in RPBE. An apparent activation energy of sticking is only a rough measure of the saddle's energy from the gas. RPBE has no dispersion term, so can put a state that dispersion binds, as it does a large adsorbed molecule, far too high. The methods' agreement is therefore also counted without it. A value “on a cluster” is a hybrid's on the slab, corrected to the named method on a cluster that is cut from it, and so isn't independent of that hybrid's."}], "members": [{"member": "B₂H₆(g) → BH₃* + BH₃(g)", "note": "Only a part of the step has a saddle."}, {"member": "Ge₂H₆(g) → GeH₃* + GeH₃*", "note": "Its own record lists a doubt.", "r²SCAN+rVV10": 0.44, "HSE06-D3(BJ)": 0.32, "rev-vdW-DF2": 0.51, "RPBE": 1.12, "ωB97M-V on a cluster": 0.57}, {"member": "SiHCl₃(g) → SiHCl₂* + Cl*", "r²SCAN+rVV10": 0.01, "HSE06-D3(BJ)": -0.12, "rev-vdW-DF2": 0.11, "RPBE": 0.75, "ωB97M-V on a cluster": 0.0}, {"member": "SiH₂Cl₂(g) → SiH₂Cl* + Cl*", "r²SCAN+rVV10": -0.04, "HSE06-D3(BJ)": -0.15, "rev-vdW-DF2": 0.11, "RPBE": 0.65, "ωB97M-V on a cluster": -0.01}, {"member": "Si₂H₆(g) → SiH₃* + SiH₃*", "r²SCAN+rVV10": -0.02, "HSE06-D3(BJ)": -0.26, "rev-vdW-DF2": 0.07, "RPBE": 0.95, "ωB97M-V on a cluster": -0.14}], "agreement": {"margin": 0.03, "all methods but RPBE and ωB97M-V on a cluster": {"on_each_member's_sign": {"agree": 1, "disagree": 3}, "on_each_pair's_order": {"agree": 3, "disagree": 0, "too_close_to_tell": 3}}, "all methods": {"on_each_member's_sign": {"agree": 1, "disagree": 3}, "on_each_pair's_order": {"agree": 3, "disagree": 2, "too_close_to_tell": 1}}, "HSE06-D3(BJ) against r²SCAN+rVV10": {"on_each_member's_sign": {"agree": 2, "disagree": 0, "too_close_to_tell": 2}, "on_each_pair's_order": {"agree": 3, "disagree": 0, "too_close_to_tell": 3}, "mean_difference": -0.15, "mean_absolute_difference_as_percent_of_the_mean_size": 117.6, "mean_absolute_difference_in_changes_between_members_as_percent_of_their_mean_size": 27.2}, "rev-vdW-DF2 against r²SCAN+rVV10": {"on_each_member's_sign": {"agree": 1, "disagree": 1, "too_close_to_tell": 2}, "on_each_pair's_order": {"agree": 3, "disagree": 0, "too_close_to_tell": 3}, "mean_difference": 0.103, "mean_absolute_difference_as_percent_of_the_mean_size": 80.4, "mean_absolute_difference_in_changes_between_members_as_percent_of_their_mean_size": 17.0}, "RPBE against r²SCAN+rVV10": {"on_each_member's_sign": {"agree": 1, "disagree": 1, "too_close_to_tell": 2}, "on_each_pair's_order": {"agree": 4, "disagree": 0, "too_close_to_tell": 2}, "mean_difference": 0.77, "mean_absolute_difference_as_percent_of_the_mean_size": 603.9, "mean_absolute_difference_in_changes_between_members_as_percent_of_their_mean_size": 62.6}, "ωB97M-V on a cluster against r²SCAN+rVV10": {"on_each_member's_sign": {"agree": 1, "disagree": 0, "too_close_to_tell": 3}, "on_each_pair's_order": {"agree": 3, "disagree": 0, "too_close_to_tell": 3}, "mean_difference": 0.0075, "mean_absolute_difference_as_percent_of_the_mean_size": 56.9, "mean_absolute_difference_in_changes_between_members_as_percent_of_their_mean_size": 53.7}}}, {"quantity": "the adsorption energy, in eV", "methods_and_checks": [{"for": ["B₂H₆(g) → BH₃* + BH₃(g)"], "about": "Plane-wave PAW DFT on slabs in the DFT code, with no zero-point terms. A learned potential proposed the structures, r²SCAN+rVV10 converged them, and any other method is a single point on those. This sort of step missed our check against measurements. Against 3 measured activation energies of hydrides' and HCl's sticking on Si(001) and Ge(001), with zero-point terms added and the lowest of our mechanisms for each, r²SCAN+rVV10 was off by 0.33 eV on average (98% of their mean size), and too low in each. On the same structures the error was 0.26 eV (77%) in HSE06-D3(BJ), 0.21 eV (62%) in rev-vdW-DF2, 0.19 eV (57%) in RPBE. An apparent activation energy of sticking is only a rough measure of the saddle's energy from the gas. RPBE has no dispersion term, so can put a state that dispersion binds, as it does a large adsorbed molecule, far too high. The methods' agreement is therefore also counted without it."}, {"for": ["Ge₂H₆(g) → GeH₃* + GeH₃*", "SiHCl₃(g) → SiHCl₂* + Cl*", "SiH₂Cl₂(g) → SiH₂Cl* + Cl*", "Si₂H₆(g) → SiH₃* + SiH₃*"], "about": "Plane-wave PAW DFT on slabs in the DFT code, with no zero-point terms. A learned potential proposed the structures, r²SCAN+rVV10 converged them, and any other method is a single point on those. This sort of step missed our check against measurements. Against 3 measured activation energies of hydrides' and HCl's sticking on Si(001) and Ge(001), with zero-point terms added and the lowest of our mechanisms for each, r²SCAN+rVV10 was off by 0.33 eV on average (98% of their mean size), and too low in each. On the same structures the error was 0.26 eV (77%) in HSE06-D3(BJ), 0.21 eV (62%) in rev-vdW-DF2, 0.19 eV (57%) in RPBE. An apparent activation energy of sticking is only a rough measure of the saddle's energy from the gas. RPBE has no dispersion term, so can put a state that dispersion binds, as it does a large adsorbed molecule, far too high. The methods' agreement is therefore also counted without it. A value “on a cluster” is a hybrid's on the slab, corrected to the named method on a cluster that is cut from it, and so isn't independent of that hybrid's."}], "members": [{"member": "B₂H₆(g) → BH₃* + BH₃(g)", "note": "Its own record lists a doubt. ", "r²SCAN+rVV10": -0.28, "HSE06-D3(BJ)": -0.38, "rev-vdW-DF2": -0.28, "RPBE": 0.17}, {"member": "Ge₂H₆(g) → GeH₃* + GeH₃*", "note": "Its own record lists a doubt.", "r²SCAN+rVV10": -0.5, "HSE06-D3(BJ)": -0.7, "rev-vdW-DF2": -0.45, "RPBE": 0.29, "ωB97M-V on a cluster": -0.61}, {"member": "SiHCl₃(g) → SiHCl₂* + Cl*", "r²SCAN+rVV10": -0.44, "HSE06-D3(BJ)": -0.62, "rev-vdW-DF2": -0.42, "RPBE": 0.27, "ωB97M-V on a cluster": -0.59}, {"member": "SiH₂Cl₂(g) → SiH₂Cl* + Cl*", "r²SCAN+rVV10": -0.43, "HSE06-D3(BJ)": -0.59, "rev-vdW-DF2": -0.42, "RPBE": 0.22, "ωB97M-V on a cluster": -0.58}, {"member": "Si₂H₆(g) → SiH₃* + SiH₃*", "r²SCAN+rVV10": -0.44, "HSE06-D3(BJ)": -0.64, "rev-vdW-DF2": -0.42, "RPBE": 0.33, "ωB97M-V on a cluster": -0.58}], "agreement": {"margin": 0.03, "all methods but RPBE and ωB97M-V on a cluster": {"on_each_member's_sign": {"agree": 5, "disagree": 0}, "on_each_pair's_order": {"agree": 4, "disagree": 0, "too_close_to_tell": 6}}, "all methods": {"on_each_member's_sign": {"agree": 0, "disagree": 5}, "on_each_pair's_order": {"agree": 0, "disagree": 6, "too_close_to_tell": 4}}, "HSE06-D3(BJ) against r²SCAN+rVV10": {"on_each_member's_sign": {"agree": 5, "disagree": 0}, "on_each_pair's_order": {"agree": 7, "disagree": 0, "too_close_to_tell": 3}, "mean_difference": -0.168, "mean_absolute_difference_as_percent_of_the_mean_size": 40.2, "mean_absolute_difference_in_changes_between_members_as_percent_of_their_mean_size": 53.3}, "rev-vdW-DF2 against r²SCAN+rVV10": {"on_each_member's_sign": {"agree": 5, "disagree": 0}, "on_each_pair's_order": {"agree": 4, "disagree": 0, "too_close_to_tell": 6}, "mean_difference": 0.02, "mean_absolute_difference_as_percent_of_the_mean_size": 4.8, "mean_absolute_difference_in_changes_between_members_as_percent_of_their_mean_size": 24.4}, "RPBE against r²SCAN+rVV10": {"on_each_member's_sign": {"agree": 0, "disagree": 5}, "on_each_pair's_order": {"agree": 1, "disagree": 5, "too_close_to_tell": 4}, "mean_difference": 0.674, "mean_absolute_difference_as_percent_of_the_mean_size": 161.2, "mean_absolute_difference_in_changes_between_members_as_percent_of_their_mean_size": 177.8}, "ωB97M-V on a cluster against r²SCAN+rVV10": {"on_each_member's_sign": {"agree": 4, "disagree": 0}, "on_each_pair's_order": {"agree": 0, "disagree": 0, "too_close_to_tell": 6}, "mean_difference": -0.137, "mean_absolute_difference_as_percent_of_the_mean_size": 30.4, "mean_absolute_difference_in_changes_between_members_as_percent_of_their_mean_size": 61.9}}}, {"quantity": "the reaction energy, in eV", "methods_and_checks": [{"for": ["B₂H₆(g) → BH₃* + BH₃(g)"], "about": "Plane-wave PAW DFT on slabs in the DFT code, with no zero-point terms. A learned potential proposed the structures, r²SCAN+rVV10 converged them, and any other method is a single point on those. This sort of step missed our check against measurements. Against 3 measured activation energies of hydrides' and HCl's sticking on Si(001) and Ge(001), with zero-point terms added and the lowest of our mechanisms for each, r²SCAN+rVV10 was off by 0.33 eV on average (98% of their mean size), and too low in each. On the same structures the error was 0.26 eV (77%) in HSE06-D3(BJ), 0.21 eV (62%) in rev-vdW-DF2, 0.19 eV (57%) in RPBE. An apparent activation energy of sticking is only a rough measure of the saddle's energy from the gas. RPBE has no dispersion term, so can put a state that dispersion binds, as it does a large adsorbed molecule, far too high. The methods' agreement is therefore also counted without it."}, {"for": ["Ge₂H₆(g) → GeH₃* + GeH₃*", "SiHCl₃(g) → SiHCl₂* + Cl*", "SiH₂Cl₂(g) → SiH₂Cl* + Cl*", "Si₂H₆(g) → SiH₃* + SiH₃*"], "about": "Plane-wave PAW DFT on slabs in the DFT code, with no zero-point terms. A learned potential proposed the structures, r²SCAN+rVV10 converged them, and any other method is a single point on those. This sort of step missed our check against measurements. Against 3 measured activation energies of hydrides' and HCl's sticking on Si(001) and Ge(001), with zero-point terms added and the lowest of our mechanisms for each, r²SCAN+rVV10 was off by 0.33 eV on average (98% of their mean size), and too low in each. On the same structures the error was 0.26 eV (77%) in HSE06-D3(BJ), 0.21 eV (62%) in rev-vdW-DF2, 0.19 eV (57%) in RPBE. An apparent activation energy of sticking is only a rough measure of the saddle's energy from the gas. RPBE has no dispersion term, so can put a state that dispersion binds, as it does a large adsorbed molecule, far too high. The methods' agreement is therefore also counted without it. A value “on a cluster” is a hybrid's on the slab, corrected to the named method on a cluster that is cut from it, and so isn't independent of that hybrid's."}], "members": [{"member": "B₂H₆(g) → BH₃* + BH₃(g)", "note": "Its own record lists a doubt. ", "r²SCAN+rVV10": 0.6, "HSE06-D3(BJ)": 0.64, "rev-vdW-DF2": 0.8, "RPBE": 1.02}, {"member": "Ge₂H₆(g) → GeH₃* + GeH₃*", "note": "Its own record lists a doubt.", "r²SCAN+rVV10": -2.14, "HSE06-D3(BJ)": -2.36, "rev-vdW-DF2": -1.79, "RPBE": -1.18}, {"member": "SiHCl₃(g) → SiHCl₂* + Cl*", "note": "In RPBE another of its products lies lower.", "r²SCAN+rVV10": -1.7, "HSE06-D3(BJ)": -1.94, "rev-vdW-DF2": -1.4, "RPBE": -0.6}, {"member": "SiH₂Cl₂(g) → SiH₂Cl* + Cl*", "r²SCAN+rVV10": -1.63, "HSE06-D3(BJ)": -1.83, "rev-vdW-DF2": -1.33, "RPBE": -0.69}, {"member": "Si₂H₆(g) → SiH₃* + SiH₃*", "r²SCAN+rVV10": -2.14, "HSE06-D3(BJ)": -2.34, "rev-vdW-DF2": -1.79, "RPBE": -1.18, "ωB97M-V on a cluster": -2.32}], "agreement": {"margin": 0.03, "all methods but RPBE and ωB97M-V on a cluster": {"on_each_member's_sign": {"agree": 5, "disagree": 0}, "on_each_pair's_order": {"agree": 9, "disagree": 0, "too_close_to_tell": 1}}, "all methods": {"on_each_member's_sign": {"agree": 5, "disagree": 0}, "on_each_pair's_order": {"agree": 8, "disagree": 1, "too_close_to_tell": 1}}, "HSE06-D3(BJ) against r²SCAN+rVV10": {"on_each_member's_sign": {"agree": 5, "disagree": 0}, "on_each_pair's_order": {"agree": 9, "disagree": 0, "too_close_to_tell": 1}, "mean_difference": -0.164, "mean_absolute_difference_as_percent_of_the_mean_size": 11.0, "mean_absolute_difference_in_changes_between_members_as_percent_of_their_mean_size": 9.7}, "rev-vdW-DF2 against r²SCAN+rVV10": {"on_each_member's_sign": {"agree": 5, "disagree": 0}, "on_each_pair's_order": {"agree": 9, "disagree": 0, "too_close_to_tell": 1}, "mean_difference": 0.3, "mean_absolute_difference_as_percent_of_the_mean_size": 18.3, "mean_absolute_difference_in_changes_between_members_as_percent_of_their_mean_size": 5.8}, "RPBE against r²SCAN+rVV10": {"on_each_member's_sign": {"agree": 5, "disagree": 0}, "on_each_pair's_order": {"agree": 8, "disagree": 1, "too_close_to_tell": 1}, "mean_difference": 0.876, "mean_absolute_difference_as_percent_of_the_mean_size": 53.3, "mean_absolute_difference_in_changes_between_members_as_percent_of_their_mean_size": 23.0}}}]}